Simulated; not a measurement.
{"formula": "Tl3Pu2TiTe6", "space_group": "C2/m", "property": "magnetic ground state among collinear orders", "method": {"name": "r²SCAN+rVV10", "program": "dft", "known_error": "On compounds of Ce, Yb and the actinides in our tests, it told rightly whether a magnet has a net moment or is an antiferromagnet in 29 of 41, and gave moments to 30 of 43 that have no magnetic order."}, "notes": ["The moments are spins alone, and a site's is that within a sphere whose radius is about 0.4 of its atom's shortest bond.", "A label such as Te1 counts that element's sites, in the structure's order.", "The values with spin–orbit coupling rest on a further run, with no atom moved and the spins started along c. All the others leave it out. A small change in an actinide's spin doesn't show that the coupling matters little.", "A partly filled 5f shell has several states in r²SCAN, and a calculation can end in one that is up to 0.1 eV per atom above the lowest, with another gap and another ranking of the magnetic orders.", "The moments on plutonium are the spins alone, without the orbital moment, which opposes the spin and is usually as large or larger. The real moments on plutonium, and their order, may be quite different, or they may vanish. With five 5f electrons plutonium's real moment is about 1 μB at most, and with six it is zero, so a larger spin here doesn't mean a larger real moment."], "caution": "Some of these results are doubtful; see the notes after them.", "structure": {"cell": {"a": 7.581, "b": 13.209, "c": 8.398, "beta": 107.92}, "sites": [["Tl", "2a", 0, 0, 0], ["Tl", "4g", 0, 0.3231, 0], ["Pu", "4h", 0, 0.1634, 0.5], ["Ti", "2d", 0, 0.5, 0.5], ["Te", "4i", 0.264, 0, 0.7204], ["Te", "8j", 0.2228, 0.3454, 0.7074]], "relaxed_in": "r²SCAN+rVV10", "starting_structure": "a calculated one from the Alexandria database"}, "values": {"magnetic_order": "ferromagnetic", "kind_of_order_is_decided_in_this_method": true, "net_moment_μB_per_formula_unit": 11.0, "magnetisation_T": 0.32, "site_moments_μB": {"Pu": 4.99, "Ti": 0.92, "Te1": -0.07, "Te2": -0.07}, "with_spin_orbit": {"sizes_of_spin_moments_μB": {"Pu": 4.78, "Ti": 0.97}, "net_spin_moment_μB_per_formula_unit": 10.72}, "without_it_on_the_same_k_points": {"sizes_of_spin_moments_μB": {"Pu": 4.99, "Ti": 0.92}, "net_spin_moment_μB_per_formula_unit": 11.0}, "list_of_orders": [{"order": "parallel spins", "energy_meV_per_magnetic_atom": 0}, {"order": "spins opposed in none of the Pu–Pu pairs at 4.32 Å, all at 4.43 Å and all of the Pu–Ti pairs at 8.36 Å", "energy_meV_per_magnetic_atom": 3.4}, {"order": "spins opposed in all of the Pu–Pu pairs at 4.32 Å, half at 4.43 Å and half of the Pu–Ti pairs at 8.36 Å", "energy_meV_per_magnetic_atom": 7.0}]}, "ground_state": {"method": "r²SCAN+rVV10", "program": "dft", "energy_above_hull_meV_per_atom": 23}, "notes_on_the_results": {"notes": ["By their coarse meshes of k-points, the list's energies can be several meV off.", "This is the lowest state found from 13 collinear starts. The list's distances and energies, per Pu or Ti atom, are from rougher runs with fewer k-points, on the structure relaxed from parallel spins. With the two compared states relaxed and with the full k-points, the best other state lies 3.6 meV per Pu or Ti atom higher. The list leaves out further states, from +8.6 up.", "Calculated moments can open a gap as narrow as this crystal's in one that is really a metal, as r²SCAN's do in TaSe₂, though a real gap may also be wider."]}}